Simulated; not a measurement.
{"formula": "CsHoS2", "space_group": "R-3m", "property": "Seebeck coefficient against doping and temperature", "of": {"carriers": "holes"}, "method": {"name": "Boltzmann equation at a constant relaxation time, on r²SCAN's bands with spin–orbit coupling and without rVV10", "program": "VASP 6.6.1 and BoltzTraP2 26.3.1", "known_error": "In our only tests with gaps over 1 eV in r²SCAN, on three oxides and TiCoSb, whose gaps reach 2.2 eV, it fell short of all 14 measured coefficients, typically by a third. Our checks add no k-points between the lines that a note describes, so a value can occasionally be off by several times what they show, above all where many bands cross near an edge, as in a supercell."}, "notes": ["The bands are VASP's, with its own PAW files, since our DFT code can't give spin–orbit coupling with the PAW files that we made to hold 4f in the core. So their gap without the coupling can differ from the ground state's.", "Each mass is that of one parabolic band with as many holes and the same conductivity or Seebeck coefficient.", "The values without an axis are for grains of all orientations side by side.", "While one sign of carrier conducts, the coefficient depends on how the relaxation time changes with energy, and not on its length. The second set of values has scattering in proportion to the density of states, which in doped crystals missed measurements by more, nearly always falling short, and sometimes had the wrong sign.", "Doping only moves the Fermi level in the static crystal's bands, which is crude at 10²¹ per cm³. Phonon drag and polarons are left out, and whether the crystal can be so doped or so heated isn't calculated.", "The remaining notes are on the crystal's structure and ground state.", "Ho is calculated as trivalent, with its 4f electrons held in the core, so their moment and levels are left out. Its PAW file is pslibrary's, regenerated with an added f projector that was set by agreement with VASP.", "The gap in r²SCAN+rVV10 is usually too narrow, but the 4f levels that are left out, above all Pr's and Tb's, can really lie inside a wide gap, and make the real one narrower still."], "structure": {"cell": {"a": 4.032, "c": 24.042}, "sites": [["Cs", "3a", 0, 0, 0], ["Ho", "3b", 0, 0, 0.5], ["S", "6c", 0, 0, 0.2274]], "relaxed_in": "r²SCAN+rVV10", "starting_structure": "a calculated one from the Materials Project"}, "values": {"net_doping_per_cm3": [1e+18, 1e+19, 1e+20, 1e+21], "seebeck_coefficient_microvolt_per_K": {"300 K": [521, 328, 165, 73], "600 K": [664, 467, 280, 140], "900 K": [749, 551, 357, 189]}, "seebeck_coefficient_with_scattering_by_density_of_states_microvolt_per_K": {"300 K": [427, 234, 79, 2], "600 K": [551, 354, 170, 47], "900 K": [632, 435, 243, 94]}, "seebeck_coefficient_by_axis_microvolt_per_K": {"a": {"300 K": [521, 328, 166, 66], "600 K": [659, 462, 274, 132], "900 K": [743, 545, 351, 183]}, "c": {"300 K": [520, 326, 165, 140], "600 K": [716, 520, 336, 196], "900 K": [800, 602, 407, 222]}}, "conductivity_over_relaxation_time_1e18_per_ohm_m_s": {"300 K": [0.028, 0.28, 2.5, 17], "600 K": [0.021, 0.21, 2.0, 16], "900 K": [0.017, 0.17, 1.7, 15]}, "conductivity_over_relaxation_time_by_axis_1e18_per_ohm_m_s": {"a": {"300 K": [0.04, 0.39, 3.4, 23], "600 K": [0.029, 0.29, 2.7, 21], "900 K": [0.023, 0.23, 2.2, 19]}, "c": {"300 K": [0.0062, 0.06, 0.52, 4.8], "600 K": [0.0054, 0.054, 0.53, 5.9], "900 K": [0.0057, 0.057, 0.58, 6.1]}}, "fermi_level_below_the_valence_band_top_eV": {"300 K": [-0.09, -0.03, 0.05, 0.19], "600 K": [-0.25, -0.13, -0.01, 0.16], "900 K": [-0.45, -0.27, -0.09, 0.12]}, "conductivity_mass_in_electron_masses": {"300 K": [0.99, 1.0, 1.1, 1.7], "600 K": [1.3, 1.4, 1.4, 1.8], "900 K": [1.6, 1.6, 1.7, 1.9]}, "seebeck_mass_in_electron_masses": {"300 K": [1.2, 1.3, 1.5, 2.5], "600 K": [1.9, 1.9, 2.0, 2.8], "900 K": [2.4, 2.4, 2.5, 2.9]}, "highest_power_factor_over_relaxation_time_1e10_W_per_m_K2_s": {"300 K": 9.0, "600 K": 31, "900 K": 53}, "doping_at_that_power_factor_per_cm3": {"300 K": 1e+21, "600 K": 1e+21, "900 K": 1e+21}, "seebeck_coefficient_at_that_power_factor_microvolt_per_K": {"300 K": 73, "600 K": 140, "900 K": 189}, "with_a_coefficient_of_at_least_100_microvolt_per_K": {"highest_power_factor_over_relaxation_time_1e10_W_per_m_K2_s": {"300 K": 7.6}, "doping_at_that_power_factor_per_cm3": {"300 K": 3e+20}, "seebeck_coefficient_at_that_power_factor_microvolt_per_K": {"300 K": 109}}, "gap_of_these_bands_eV": 2.41}, "ground_state": {"method": "r²SCAN+rVV10", "program": "our DFT code", "energy_above_hull_meV_per_atom": 0, "magnetic_order_without_4f_moments": "none"}, "notes_on_the_results": {"notes": ["The bands have a gap of 2.41 eV, against a gap of 2.47 eV without spin–orbit coupling. The 4f electrons of Ho are held in the core. That leaves out their moments, which would scatter the carriers, and their levels, which may lie in the gap and trap them.", "Within 0.3 eV of their top, the valence bands have maxima at Γ (one valley), at Γ (one valley, 0.07 eV lower) and at Γ (one valley, 0.22 eV lower).", "The sums count the calculated bands' states within 1.2 eV of the band edges, with BoltzTraP2's limit on the Fermi function's argument (fd._FD_XMAX) set to 60. For the second set, our script finds the mean squared velocity at each energy in bins of 0.005 meV, on up to eight randomly shifted k-meshes.", "BoltzTraP2 interpolated the bands from 1,145 k-points that symmetry leaves distinct, and misses further points near the edges by about 1 meV. The crystal's lattice planes lie up to 8.0 Å apart, so each k-point near a band edge was put on a line of 16 across the zone, at right angles to those planes. As a check, the sums were repeated with lines of half as many, and with a Fourier series that is smoother from one line to the next, each time with other random shifts. That changes the given tables of Seebeck coefficients and conductivities by 1% or less, with a coefficient's size taken as at least 86 μV/K and at most 500.", "The highest power factor is sought among the dopings of 10¹⁷ to 10²¹ per cm³ that give the coefficient the carriers' own sign, and leave the Fermi level within 0.5 eV of the gap. At 300, 600 and 900 K it is still rising at one of those limits. At 300 K its coefficient is under 100 μV/K in size, so the carriers' own conduction of heat would leave a poor thermoelectric."]}, "run_times": {"this_property": ["VASP, r²SCAN single point, 2 runs (4 atoms): 15 s (49 k-points, light settings) and 30 s (242 k-points) on 4 vCPUs (Intel Xeon).", "VASP, r²SCAN single point with band energies (4 atoms, 100 k-points, bands at 77 k-points): 1.7 min on 4 vCPUs (Intel Xeon).", "VASP, r²SCAN+SOC single point with band energies, 7 runs (4 atoms, 100 k-points): from 5.1 min (bands at 48 k-points) to 29 min (bands at 235 k-points) on 4 vCPUs, summing to 2.2 h.", "BoltzTraP2, band interpolation and Boltzmann transport, 3 runs (4 atoms, 4 bands): from 12 s (581 irreducible k-points) to 21 s (1,145 irreducible k-points) on 4 vCPUs (AMD EPYC), summing to 49 s.", "BoltzTraP2, band interpolation and search for valleys (4 atoms, 4 bands, 212 irreducible k-points): 4 s on 4 vCPUs (Intel Xeon).", "Together these used 9.2 vCPU-hours."]}}